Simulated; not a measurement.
{"formula": "Ag2GeO3", "space_group": "P2_12_12_1", "property": "surface energy and band edges", "of": {"face": "(0 1 0)", "termination": "Ag, with O at 0.14 Å and AgGe at 1.64 Å beneath it as cut"}, "method": {"name": "r²SCAN on a slab, with HSE06 for the band edges that are marked so", "program": "dft", "known_error": "In our tests on ten faces, ionisation energies were on average 0.4 eV off in HSE06 and 0.8 in r²SCAN, and up to 1.1 and 1.7 too low (MgO), and seven faces' affinities 0.3 and 0.4 eV off on average, and up to 0.9 and 1.2; the surface energy is untested."}, "notes": ["The cut isn't flat, but goes round some atoms.", "The Ag–Ag pairs were taken for bonds by their distances alone. Here those atoms are at most weakly bonded to each other, so those pairs are better read as contacts.", "The slab is bare and stoichiometric. A learned potential (PET-OMat) chose its cut and starting positions, from which r²SCAN relaxed it, with its middle held. A reconstruction may have been missed.", "The remaining notes are on the crystal's structure and ground state.", "r²SCAN puts Cu's and Ag's filled d levels too high, so such a compound's gap is typically 0.8 to 1.5 eV too narrow, and can close."], "structure": {"cell": {"a": 4.655, "b": 6.985, "c": 10.569}, "sites": [["Ag", "4a", 0.0174, 0.1039, 0.2729], ["Ag", "4a", 0.0905, 0.1292, 0.6245], ["Ge", "4a", 0.019, 0.6319, 0.5646], ["O", "4a", 0.1516, 0.9154, 0.959], ["O", "4a", 0.1945, 0.6436, 0.7107], ["O", "4a", 0.2279, 0.3282, 0.9404]], "relaxed_in": "r²SCAN", "starting_structure": "a calculated one from the Materials Project", "slab": {"atoms": 72, "thickness_A": 21.0, "surface_cell": {"a": 4.65, "b": 10.57, "gamma": 90.0}}}, "values": {"surface_energy_J_per_m2": 0.77, "ionisation_energy_eV": 6.12, "electron_affinity_eV": 5.69, "ionisation_energy_hse06_eV": 6.8, "electron_affinity_hse06_eV": 5.49, "gap_at_face_eV": 0.43, "tensile_surface_stress_averaged_over_directions_N_per_m": -0.2, "outer_atoms_move_out_from_slab_middle_A": {"Ag": -0.57}}, "ground_state": {"method": "r²SCAN", "program": "dft", "energy_above_hull_meV_per_atom": 15, "magnetic_order": "none"}, "notes_on_the_results": {"notes": ["The cut breaks 12.2 Ag–O (2.14 to 2.46 Å) and 4.1 Ag–Ag (2.93 Å) bonds per nm², besides 8.1 Ag–O (2.66 to 2.67 Å) contacts, for the two new faces together.", "Another cut of this face gives 0.86 J/m²."]}, "run_times": {"this_property": ["The learned potential PET-OMat, first guess at the structure, which DFT may not use (24 atoms): 12 s on 4 vCPUs (AMD EPYC).", "The learned potential PET-OMat, screening and relaxations of candidate slabs, 3 runs (at most 128 atoms): from 1.7 min (1 face) to 19 min (17 faces) on 16 vCPUs (AMD EPYC), summing to 24 min.", "r²SCAN relaxation in a fixed cell, 10 runs (cell with vacuum): from 34 s (48 atoms, 15 k-points, 5 steps) to 96 s (72 atoms, 10 k-points, 7 steps) on 16 vCPUs (AMD EPYC), summing to 11 min.", "r²SCAN single point, 16 runs: from 16 s (24 atoms, 126 k-points) to 74 s (72 atoms, 21 k-points, cell with vacuum) on 16 vCPUs (AMD EPYC), summing to 10 min.", "r²SCAN single point, 2 runs (24 atoms): 29 s (12 k-points, cell with vacuum) and 38 s (105 k-points) on 4 vCPUs (AMD EPYC).", "r²SCAN single point with band energies, 5 runs (cell with vacuum): from 71 s (48 atoms, 35 k-points, bands at 22 k-points) to 2.4 min (72 atoms, 21 k-points, bands at 18 k-points) on 16 vCPUs (AMD EPYC), summing to 10 min.", "r²SCAN single point with band energies (24 atoms, 64 k-points, bands at 1 k-point): 29 s on 4 vCPUs (AMD EPYC).", "HSE06 single point with band energies (24 atoms, 64 k-points, bands at 1 k-point): 1.9 min on 32 vCPUs (Intel Xeon).", "HSE06 single point, 5 runs (cell with vacuum): from 9.0 min (24 atoms, 12 k-points) to 2.6 h (48 atoms, 8 k-points) on 16 vCPUs, summing to 6.1 h.", "Together these used 113 vCPU-hours.", "These runs were for 5 cuts of its faces together."]}}